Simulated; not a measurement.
{"formula": "Li3Ce2ZrSe6", "space_group": "C2/m", "property": "orbital make-up of the electronic states", "method": {"name": "r²SCAN, with Löwdin's projections of the states", "program": "our DFT code", "known_error": "In our tests on 61 crystals, our DFT code and VASP agreed within 0.05 eV on a centre and 1 point on a share nine times in ten, but another choice of orbitals often changes a share by 10 to 60% of itself, and typically moves a centre by 0.1 eV, or by 0.3 for an early metal's d and 0.7 for a metal's p."}, "notes": ["Our DFT code projects the states on free atoms' orbitals, made orthogonal by Löwdin's method, and our own script averages over energy, so counts and shares are approximate.", "A shell's centre is the mean energy of the middle 80% of its filled states, over all its element's atoms, and its marks are the means around their 10% and 90% points. Its count includes its share of the bonds, so a formally empty shell has one too.", "The shares of the highest filled and the lowest empty state are means over any states that are degenerate with them. Those within 0.3 eV can differ, since a flatter band nearby can outweigh that state.", "The rest of the states lies in shells that aren't named, such as most elements' outer s, or in no orbital, as between the atoms. Most metals' empty p shells aren't projected on, so their neighbours' counts and shares take in part of that weight.", "The d shell of Ce is wide enough to take in part of the neighbours' states, so its weight in the filled states can be too high.", "These states are calculated without spin–orbit coupling, which would split Ce 4f and Se 4p.", "The remaining notes are on the crystal's structure and ground state.", "r²SCAN leaves the 4f electron of trivalent Ce at the Fermi level, which can make an insulator a metal. A partly filled 4f shell has several states in r²SCAN, and a calculation can end in one that is up to 0.1 eV per atom above the lowest.", "Beside the open 4f shell of trivalent Ce, Eu or Yb, the gap in r²SCAN usually opens at the 4f levels, and was 4 to 8 times too narrow in our tests on five oxides.", "r²SCAN can choose the wrong magnetic order, or give one to a crystal that really has none."], "caution": "The crystal's structure or ground state is in some doubt; see the notes after the results.", "values": {"filled_shells": {"Ce 5d": {"electrons_per_atom": 1.8, "centre_eV": null, "lower_mark_eV": null, "upper_mark_eV": -2.3}, "Ce 4f": {"electrons_per_atom": 1.3, "centre_eV": -0.55, "lower_mark_eV": -2.6, "upper_mark_eV": -0.3}, "Zr 4d": {"electrons_per_atom": 2.7, "centre_eV": null, "lower_mark_eV": null, "upper_mark_eV": -0.1}, "Se 4p": {"electrons_per_atom": 4.8, "centre_eV": -3.51, "lower_mark_eV": -4.8, "upper_mark_eV": -2.4}}, "shares_within_0.3_eV_of_the_valence_band_top_percent": {"Zr 4d": 57, "Ce 5d": 15, "Ce 4f": 13, "Se 4p": 12, "the rest": 4}, "shares_within_0.3_eV_of_the_conduction_band_bottom_percent": {"Zr 4d": 41, "Ce 5d": 32, "Ce 4f": 11, "Se 4p": 9, "the rest": 7}, "shares_of_the_highest_filled_state_percent": {"Zr 4d": 58, "Ce 4f": 15, "Se 4p": 12, "Ce 5d": 11, "the rest": 4}, "shares_of_the_lowest_empty_state_percent": {"Zr 4d": 45, "Ce 5d": 37, "Se 4p": 9, "Ce 4f": 2, "the rest": 7}}, "structure": {"cell": {"a": 7.197, "b": 12.233, "c": 6.909, "beta": 109.32}, "sites": [["Li", "2a", 0, 0, 0], ["Li", "4g", 0, 0.3468, 0], ["Ce", "4h", 0, 0.173, 0.5], ["Zr", "2d", 0, 0.5, 0.5], ["Se", "4i", 0.2694, 0, 0.7453], ["Se", "8j", 0.2452, 0.345, 0.7593]], "relaxed_in": "r²SCAN", "starting_structure": "a calculated one from the Alexandria database"}, "ground_state": {"method": "r²SCAN", "program": "our DFT code", "energy_above_hull_meV_per_atom": 40, "magnetic_order": "antiferromagnetic", "kind_of_order_is_decided_in_this_method": false}, "notes_on_the_results": {"notes": ["Part of Ce 5d lies far down, among the s bands, which pull its lower mark down to −12.2 eV, and can pull its centre too, which comes out at −4.46 eV, so neither is given as a value.", "Part of Zr 4d lies far down, among the s bands, which pull its lower mark down to −8.2 eV, and can pull its centre too, which comes out at −3.30 eV, so neither is given as a value.", "Energies are from the valence-band top, and states are counted down to −12 eV, or −17 for Ce 5d, Zr 4d and Se 4p. A shell may have gaps between its marks, so its centre is a mean and needn't be a level. Weight in a distant band can pull a mark far out, and the centre too.", "The remaining notes are on the crystal's structure and ground state.", "The magnetic order is undecided, since the lowest states are too close to rank with confidence."]}, "run_times": {"this_property": ["Our DFT code, r²SCAN single point with density of states (24 atoms, 80 k-points, 392-point k-mesh for the density of states, spin-polarised): 3.1 min on 16 vCPUs (Intel Xeon)."]}}